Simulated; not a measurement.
{"material": "amorphous SiO₂/largely crystalline HfO₂ with an oxide layer of 75% Th and 25% Ba", "family": "dipole layers between amorphous silica and largely crystalline hafnia", "design": {"dopant": "Th", "codopant": "Ba", "share": 25}, "added_cations_1e14_per_cm2": {"Ba": 1.81, "Th": 5.44}, "method": "Learned potentials made this structure. NEP89 quenched the two films, and PET-MAD relaxed them, and then, with every mass set to 25 u, melted the middle of the stack at 5000 K, held it at 3200 K for 4.5 ps, cooled it to 1400 K in 9 ps and then to 100 K, and relaxed it. r²SCAN at 500 eV (PAW, Γ point, dipole correction) then relaxed it for up to 12 steps, towards 0.12 eV/Å. Atoms tagged 0 stayed where the potentials put them, and those tagged 2 moved as one body. The undoped stacks' and crystalline oxides' values were calculated beforehand in the DFT code, with the same PAW files. A threshold shift is the vacuum step of a blank, which is the same stack with a layer of HfO₂, less this stack's.", "check_against_measurements": "This method missed its check: for six elements, differences between mean shifts were 0.32 V off, where 0.25 was allowed and predicting no change gives 0.44. That supports a large change's direction, and not its size. The other quantities are unchecked. No measured shift was compared for Ba. No measured shift was compared for Th.", "limits": "There is no silicon channel, gate metal or fixed charge, and the layer was put at the interface by hand. The potentials have no explicit long-range electrostatics. PET-MAD's energies favour large dipoles more than r²SCAN's do, so it probably exaggerates differences between layers. The slab's free faces can set its gap. The melt's height is fixed by an assumed volume for each oxide, which the added thickness mostly repeats.", "note": "This is one small glass. Its step scatters from glass to glass by 0.6 to 1.2 V, depending on the layer, so only the mean of many is a prediction. A state's shares are as the DFT code divides it among the atoms, and another division would give other shares.", "zero_of_the_shifts": "The blank only adds HfO₂ to HfO₂, which should shift nothing, yet its vacuum step lies 0.26 ± 0.05 V from that of the stack with no layer, for an unknown cause. So the zero of these shifts is unsure by about that much, and those from the blank were mostly more negative than the measured ones.", "threshold_shift_of_all_cells_V": {"mean": -0.793, "standard_error": 0.072, "cells": 128, "mean_from_the_stack_with_no_layer": -0.529}, "r2SCAN": {"vacuum_step_hafnia_less_silica_eV": -0.759, "slab_gap_eV": 4.413, "highest_filled_state_shares": {"Si": 0.0, "O": 0.95, "Hf": 0.04, "Ba": 0.0, "Th": 0.0}, "lowest_empty_state_shares": {"Si": 0.01, "O": 0.5, "Hf": 0.31, "Ba": 0.01, "Th": 0.16}, "threshold_shift_V": -0.645, "largest_force_left_eV_per_angstrom": 0.104, "dopants": {"Ba": {"effective_coordination_number": 5.15, "oxygen_bond_angstrom": 2.715, "share_of_its_oxygens_on_Si": 0.91, "share_of_its_oxygens_on_Hf": 0.09}, "Th": {"effective_coordination_number": 5.67, "oxygen_bond_angstrom": 2.334, "share_of_its_oxygens_on_Si": 0.3, "share_of_its_oxygens_on_Hf": 0.73}}, "Si_O_Si_bridges": 42, "oxygens_on_one_Si": 12, "O_O_bonds": 0}, "structure_from_the_learned_potentials": {"cell_angstrom": [10.5, 10.5, 30.0], "elements": "Si O Si O O Si Si O Si O O O O Si O Si O O O O Si O Si O O Si Si Si O O O O Si O O Si O O O Si O O O Si O Si O O O O O O O Si Si O O O O O O O Si Si Si O Si O O Si O O O Hf O O O Hf Hf O Hf O O O O O O O O O O Hf O O O Hf O O O Hf O O O O O Hf O O O Hf O Hf O Hf Hf O Hf O O O O O Hf Hf O Hf Hf O O O Hf O Hf Hf O O Hf O O O Hf O Hf Hf O O O Ba O O Th Th Th O O Th Th O O O Th O Ba O O O", "tags": "0000110001101111111110100001111010101101010011010100110011100000000011001221112122121221222111111121221122212212212212111222111122122112212221111111111111111111111111", "positions_angstrom": [[4.75, 7.036, 8.765], [2.42, 5.132, 6.019], [0.911, 1.338, 6.284], [9.968, 1.146, 5.515], [6.838, 0.157, 12.525], [7.374, 5.678, 9.428], [4.015, 5.354, 6.397], [6.361, 6.863, 8.975], [9.177, 10.267, 5.948], [10.23, 7.871, 10.008], [4.549, 1.502, 11.693], [8.077, 5.046, 8.118], [2.853, 9.273, 14.262], [3.606, 0.682, 10.644], [8.229, 6.475, 10.569], [9.529, 7.187, 11.317], [2.574, 4.473, 10.669], [8.96, 8.257, 12.368], [4.318, 0.828, 9.207], [2.053, 8.785, 9.685], [1.595, 4.763, 9.472], [4.184, 5.686, 8.006], [3.048, 8.315, 10.861], [8.884, 2.545, 8.23], [4.571, 6.675, 5.609], [6.017, 2.934, 6.372], [1.333, 4.062, 6.613], [6.205, 1.364, 11.695], [2.509, 7.641, 12.204], [6.305, 5.32, 12.915], [3.854, 9.668, 11.22], [9.097, 10.41, 7.588], [10.129, 4.368, 11.422], [2.568, 8.235, 5.628], [0.459, 3.009, 11.881], [8.727, 3.839, 7.256], [0.17, 0.506, 12.489], [6.717, 1.193, 10.12], [7.56, 3.459, 6.167], [7.97, 3.287, 15.374], [10.188, 4.301, 6.619], [6.573, 4.591, 10.341], [1.618, 2.688, 5.778], [0.97, 7.788, 8.981], [1.63, 6.332, 9.02], [0.543, 1.458, 11.268], [4.386, 8.223, 7.705], [8.618, 4.058, 11.859], [6.209, 0.022, 7.624], [9.967, 1.058, 10.079], [0.701, 8.116, 7.446], [10.209, 9.089, 5.428], [10.489, 4.475, 9.846], [2.956, 7.734, 13.812], [6.171, 10.5, 5.994], [0.667, 1.459, 7.884], [8.553, 2.173, 14.373], [2.094, 1.22, 10.778], [4.202, 7.317, 10.256], [5.818, 1.536, 5.532], [7.659, 10.104, 5.418], [1.819, 3.884, 8.134], [4.148, 8.184, 6.082], [5.887, 1.155, 8.733], [1.2, 8.951, 6.142], [4.926, 4.071, 5.979], [9.696, 1.158, 8.474], [5.078, 9.391, 5.492], [4.51, 7.176, 13.922], [7.022, 4.287, 11.906], [1.77, 10.483, 6.154], [5.759, 2.565, 7.942], [2.848, 4.437, 18.251], [4.38, 2.484, 24.158], [0.38, 9.488, 22.57], [3.565, 4.654, 15.511], [1.852, 4.02, 20.758], [2.448, 6.306, 16.624], [7.046, 7.734, 23.055], [4.37, 6.518, 17.196], [4.382, 5.983, 24.157], [3.237, 0.735, 24.58], [6.92, 0.53, 20.957], [5.679, 7.732, 24.527], [3.862, 1.922, 15.455], [0.382, 5.986, 22.569], [5.63, 9.486, 22.571], [4.373, 0.919, 20.357], [0.427, 4.234, 24.524], [8.156, 2.484, 22.766], [8.158, 5.984, 22.764], [0.858, 4.715, 19.062], [9.484, 5.541, 18.322], [2.06, 6.717, 14.67], [1.207, 1.821, 16.073], [5.495, 1.595, 16.699], [10.09, 10.226, 15.45], [1.654, 1.132, 20.872], [8.486, 4.234, 24.577], [6.082, 2.4, 20.347], [5.627, 2.485, 22.571], [3.238, 7.735, 24.579], [9.666, 8.036, 19.829], [0.971, 4.71, 16.599], [0.377, 2.483, 22.567], [9.631, 2.483, 24.154], [3.235, 4.235, 24.582], [4.894, 10.109, 16.761], [5.677, 4.233, 24.527], [9.634, 9.483, 24.158], [2.119, 8.274, 16.907], [9.631, 5.983, 24.154], [0.43, 0.735, 24.526], [2.938, 2.353, 19.817], [1.795, 4.234, 23.054], [2.908, 9.485, 22.767], [0.246, 8.255, 18.029], [5.63, 5.984, 22.57], [10.093, 7.311, 16.402], [7.158, 7.982, 20.957], [4.488, 3.612, 20.204], [8.488, 0.736, 24.582], [4.382, 9.484, 24.156], [7.045, 0.734, 23.056], [7.269, 0.49, 16.168], [8.282, 9.521, 19.94], [9.622, 5.43, 16.389], [8.931, 3.272, 16.713], [2.905, 2.485, 22.769], [2.909, 5.983, 22.767], [5.171, 9.585, 20.56], [5.678, 0.736, 24.529], [1.794, 0.734, 23.052], [2.612, 3.145, 16.566], [6.326, 2.125, 18.421], [8.157, 9.485, 22.773], [1.796, 7.734, 23.053], [8.687, 9.394, 17.894], [8.488, 7.731, 24.581], [0.429, 7.736, 24.525], [7.044, 4.234, 23.053], [7.093, 4.071, 20.945], [6.747, 9.237, 16.975], [10.44, 2.208, 20.568], [6.438, 5.959, 18.943], [4.081, 7.982, 20.298], [10.376, 5.912, 11.973], [3.485, 3.822, 12.766], [6.467, 2.824, 12.317], [3.509, 1.847, 17.904], [4.395, 5.914, 19.535], [2.54, 10.329, 16.168], [8.247, 5.938, 20.204], [6.405, 9.379, 18.978], [6.823, 7.656, 15.79], [9.753, 1.099, 17.211], [8.954, 0.006, 13.706], [9.798, 4.104, 20.341], [1.484, 6.621, 18.665], [0.874, 2.605, 18.746], [5.7, 5.794, 15.362], [0.842, 10.179, 17.96], [6.285, 7.982, 12.096], [6.361, 3.238, 15.683], [8.121, 4.936, 15.064], [9.263, 0.848, 19.747]]}, "structure_after_r2SCAN": {"cell_angstrom": [10.5, 10.5, 30.0], "elements": "Si O Si O O Si Si O Si O O O O Si O Si O O O O Si O Si O O Si Si Si O O O O Si O O Si O O O Si O O O Si O Si O O O O O O O Si Si O O O O O O O Si Si Si O Si O O Si O O O Hf O O O Hf Hf O Hf O O O O O O O O O O Hf O O O Hf O O O Hf O O O O O Hf O O O Hf O Hf O Hf Hf O Hf O O O O O Hf Hf O Hf Hf O O O Hf O Hf Hf O O Hf O O O Hf O Hf Hf O O O Ba O O Th Th Th O O Th Th O O O Th O Ba O O O", "tags": "0000110001101111111110100001111010101101010011010100110011100000000011001221112122121221222111111121221122212212212212111222111122122112212221111111111111111111111111", "positions_angstrom": [[4.75, 7.036, 8.765], [2.42, 5.132, 6.019], [0.911, 1.338, 6.284], [9.968, 1.146, 5.515], [6.87, 0.066, 12.48], [7.346, 5.652, 9.418], [4.015, 5.354, 6.397], [6.361, 6.863, 8.975], [9.177, 10.267, 5.948], [10.226, 7.784, 10.002], [4.58, 1.427, 11.691], [8.077, 5.046, 8.118], [3.132, 8.858, 14.165], [3.624, 0.626, 10.645], [8.224, 6.397, 10.563], [9.536, 7.07, 11.297], [2.63, 4.523, 10.625], [8.987, 8.14, 12.354], [4.348, 0.758, 9.212], [2.033, 8.783, 9.698], [1.638, 4.793, 9.447], [4.184, 5.686, 8.006], [3.02, 8.268, 10.867], [8.884, 2.545, 8.23], [4.571, 6.675, 5.609], [6.017, 2.934, 6.372], [1.333, 4.062, 6.613], [6.232, 1.292, 11.686], [2.483, 7.438, 12.124], [6.614, 5.246, 12.886], [3.788, 9.626, 11.275], [9.097, 10.41, 7.588], [10.182, 4.271, 11.352], [2.568, 8.235, 5.628], [0.537, 2.947, 11.83], [8.727, 3.839, 7.256], [0.315, 0.368, 12.407], [6.742, 1.191, 10.102], [7.56, 3.459, 6.167], [8.314, 3.008, 15.144], [10.188, 4.301, 6.619], [6.536, 4.546, 10.3], [1.618, 2.688, 5.778], [0.97, 7.788, 8.981], [1.665, 6.348, 8.967], [0.6, 1.389, 11.233], [4.386, 8.223, 7.705], [8.667, 3.851, 11.615], [6.209, 0.022, 7.624], [9.975, 1.035, 10.068], [0.701, 8.116, 7.446], [10.209, 9.089, 5.428], [10.546, 4.477, 9.798], [3.056, 7.325, 13.691], [6.171, 10.5, 5.994], [0.667, 1.459, 7.884], [8.763, 1.998, 13.995], [2.137, 1.225, 10.68], [4.211, 7.331, 10.242], [5.818, 1.536, 5.532], [7.659, 10.104, 5.418], [1.819, 3.884, 8.134], [4.148, 8.184, 6.082], [5.887, 1.155, 8.733], [1.2, 8.951, 6.142], [4.926, 4.071, 5.979], [9.696, 1.158, 8.474], [5.078, 9.391, 5.492], [4.578, 6.692, 13.718], [7.109, 4.173, 11.807], [1.77, 10.483, 6.154], [5.759, 2.565, 7.942], [3.309, 4.05, 18.083], [4.921, 2.012, 23.953], [0.921, 9.016, 22.365], [3.952, 4.313, 15.364], [2.389, 3.598, 20.583], [2.842, 5.888, 16.478], [7.587, 7.262, 22.85], [4.766, 6.157, 17.054], [4.923, 5.511, 23.952], [3.778, 0.263, 24.375], [7.42, 0.051, 20.752], [6.22, 7.261, 24.322], [4.289, 1.548, 15.299], [0.923, 5.514, 22.364], [6.171, 9.015, 22.366], [4.876, 0.469, 20.175], [0.968, 3.762, 24.319], [8.697, 2.012, 22.561], [8.699, 5.512, 22.559], [1.31, 4.278, 18.907], [9.931, 5.0, 18.134], [2.19, 6.258, 14.528], [1.665, 1.404, 15.957], [5.935, 1.246, 16.505], [10.359, 9.983, 15.267], [2.152, 0.674, 20.672], [9.027, 3.762, 24.372], [6.583, 1.927, 20.148], [6.168, 2.013, 22.366], [3.779, 7.263, 24.374], [10.081, 7.584, 19.582], [1.411, 4.266, 16.446], [0.918, 2.011, 22.362], [10.172, 2.011, 23.949], [3.776, 3.763, 24.377], [5.327, 9.765, 16.608], [6.218, 3.761, 24.322], [10.175, 9.011, 23.953], [2.513, 7.855, 16.708], [10.172, 5.511, 23.95], [0.971, 0.263, 24.322], [3.442, 1.913, 19.668], [2.336, 3.762, 22.849], [3.449, 9.013, 22.562], [0.685, 7.859, 17.835], [6.171, 5.512, 22.365], [10.421, 6.898, 16.29], [7.632, 7.516, 20.744], [5.011, 3.156, 19.993], [9.029, 0.264, 24.377], [4.923, 9.013, 23.951], [7.586, 0.262, 22.851], [7.654, 0.141, 15.85], [8.714, 9.088, 19.717], [10.071, 4.999, 16.196], [9.357, 2.868, 16.404], [3.446, 2.013, 22.564], [3.45, 5.511, 22.562], [5.633, 9.11, 20.378], [6.219, 0.264, 24.324], [2.335, 0.262, 22.847], [3.049, 2.75, 16.418], [6.858, 1.656, 18.224], [8.698, 9.013, 22.569], [2.338, 7.262, 22.848], [9.098, 9.06, 17.681], [9.029, 7.26, 24.376], [0.97, 7.264, 24.321], [7.585, 3.762, 22.848], [7.614, 3.584, 20.74], [7.173, 8.905, 16.751], [10.93, 1.755, 20.399], [6.918, 5.456, 18.679], [4.53, 7.527, 20.128], [10.354, 5.795, 11.974], [3.509, 3.805, 12.698], [6.478, 2.768, 12.289], [3.997, 1.473, 17.74], [4.865, 5.452, 19.331], [3.004, 9.947, 16.06], [8.686, 5.465, 19.978], [6.824, 8.908, 18.765], [7.063, 7.448, 15.448], [10.188, 0.727, 17.061], [9.068, -0.22, 13.606], [10.313, 3.673, 20.218], [1.9, 6.193, 18.463], [1.357, 2.192, 18.591], [6.042, 5.463, 15.203], [1.289, 9.782, 17.757], [6.289, 7.902, 12.15], [6.732, 2.96, 15.57], [8.49, 4.656, 14.915], [9.748, 0.407, 19.586]]}, "run_times": ["melt and quench of 2 cells with the learned potential PET-MAD, 64 runs (166 atoms): 2,287 to 4,981 s each on 4 vCPUs (AMD EPYC, Intel Xeon).", "r²SCAN relaxation, 128 runs (166 atoms): 161 to 1,592 s each on 16 vCPUs (AMD EPYC, Intel Xeon).", "HSE06 single point, 4 runs (166 atoms): 442 to 631 s each on 16 vCPUs (AMD EPYC)."]}